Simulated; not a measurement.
{"formula": "Ba2MgPt3Ga4", "space_group": "P-4m2", "property": "orbital make-up of the electronic states", "method": {"name": "r²SCAN, with Löwdin's projections of the states", "program": "our DFT code", "known_error": "In our tests on 61 crystals, our DFT code and VASP agreed within 0.05 eV on a centre and 1 point on a share nine times in ten, but another choice of orbitals often changes a share by 10 to 60% of itself, and typically moves a centre by 0.1 eV, or by 0.3 for an early metal's d and 0.7 for a metal's p."}, "notes": ["Our DFT code projects the states on free atoms' orbitals, made orthogonal by Löwdin's method, and our own script averages over energy, so counts and shares are approximate.", "A shell's centre is the mean energy of the middle 80% of its filled states, over all its element's atoms, and its marks are the means around their 10% and 90% points. Its count includes its share of the bonds, so a formally empty shell has one too.", "Energies are from the Fermi level, and states are counted down to −12 eV, or −17 for Ba 5p, Ga 4s and Ga 4p. A shell may have gaps between its marks, so its centre is a mean and needn't be a level. Weight in a distant band can pull a mark far out, and the centre too.", "Densities of states are of both spins, and are converged to about 5%, except beside narrow peaks and in dips. Those at the Fermi level are averaged over about 0.1 eV, so beside a steep edge they take in its tail.", "The rest of the states lies in shells that aren't named, such as most elements' outer s, or in no orbital, as between the atoms. Most metals' empty p shells aren't projected on, so their neighbours' counts and shares take in part of that weight.", "The empty d shell of Ba is projected on for the shares, and not for the counts.", "The d shell of Ba is wide enough to take in part of the neighbours' states, so its weight at the Fermi level can be too high.", "These states are calculated without spin–orbit coupling, which would split Ba 5p and Pt 5d."], "values": {"filled_shells": {"Ba 5p": {"electrons_per_atom": 5.9, "centre_eV": -13.28, "lower_mark_eV": -13.5, "upper_mark_eV": -12.0}, "Pt 5d": {"electrons_per_atom": 9.1, "centre_eV": -3.23, "lower_mark_eV": -4.6, "upper_mark_eV": -1.9}, "Ga 4s": {"electrons_per_atom": 1.4, "centre_eV": -6.26, "lower_mark_eV": -8.3, "upper_mark_eV": -1.4}, "Ga 4p": {"electrons_per_atom": 2.4, "centre_eV": -2.74, "lower_mark_eV": -7.1, "upper_mark_eV": -0.3}}, "states_at_the_fermi_level_per_eV_per_atom": 0.62, "mean_states_per_eV_per_atom_in_ranges_from_the_fermi_level": {"−1.5 to 0 eV": 0.45, "−0.3 to 0 eV": 0.58, "0 to 0.3 eV": 0.67, "0 to 1.5 eV": 0.46}, "shares_at_the_fermi_level_percent": {"Ga 4p": 50, "Ba 5d": 22, "Pt 5d": 15, "Ga 4s": 4, "the rest": 9}, "states_at_the_fermi_level_per_eV_per_atom_of_its_element": {"Ba 5d": 0.68, "Pt 5d": 0.32, "Ga 4s": 0.06, "Ga 4p": 0.77}}, "structure": {"cell": {"a": 4.494, "c": 10.792}, "sites": [["Ba", "2g", 0, 0.5, 0.2567], ["Mg", "1a", 0, 0, 0], ["Pt", "1b", 0.5, 0.5, 0], ["Pt", "2g", 0, 0.5, 0.6191], ["Ga", "1c", 0.5, 0.5, 0.5], ["Ga", "1d", 0, 0, 0.5], ["Ga", "2g", 0, 0.5, 0.8645]], "relaxed_in": "r²SCAN", "starting_structure": "a calculated one from the Alexandria database"}, "ground_state": {"method": "r²SCAN", "program": "our DFT code", "energy_above_hull_meV_per_atom": 105, "magnetic_order": "none"}, "notes_on_the_results": {"notes": ["Within 1.5 eV of the Fermi level the density of states, per eV and atom and averaged over about 0.1 eV, is highest (0.70) at +0.20 eV. It stays above half of that from −1.03 to +1.13 eV. Within 1.5 eV of the Fermi level it is lowest (0.28) at the lower end of that range."]}, "run_times": {"this_property": ["Our DFT code, r²SCAN single point with density of states, 2 runs (10 atoms, 256 k-points, 1,350-point k-mesh for the density of states): 46 to 66 s each on 16 vCPUs (Intel Xeon).", "Of these, the runs added for the analysis of the shells (methods run: r²SCAN) used 12 vCPU-minutes.", "Of these, the runs added for the analysis of the Fermi level (methods run: r²SCAN) used 18 vCPU-minutes.", "A calculation may also rest on runs that weren't added for it."]}}